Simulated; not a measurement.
{"formula": "Ac4N2Te2S", "space_group": "C2/m", "property": "band gap under pressure", "method": {"name": "r²SCAN+rVV10, from cells of slightly less and more volume with the shape and atoms relaxed, at 0 K", "program": "dft", "known_error": "In our tests of r²SCAN on nine mostly stiff crystals without moments, the gap's dE/d ln V was on average 1.0 eV from the measured one and its dE/dP 7 meV per GPa, though a soft crystal's error per GPa can be many times that."}, "notes": ["The slopes leave out spin–orbit coupling, which can change them.", "The remaining notes are on the crystal's structure and ground state.", "Without spin–orbit coupling, a narrow gap in r²SCAN+rVV10 of a compound of Sb, Te, Hg or Tl can be too wide as well as too narrow."], "structure": {"cell": {"a": 16.313, "b": 4.311, "c": 7.91, "beta": 109.28}, "sites": [["Ac", "4i", 0.2108, 0, 0.1595], ["Ac", "4i", 0.465, 0, 0.2358], ["N", "4i", 0.3282, 0, 0.0193], ["Te", "4i", 0.1301, 0, 0.5362], ["S", "2a", 0, 0, 0]], "relaxed_in": "r²SCAN+rVV10", "starting_structure": "a calculated one from the Alexandria database"}, "values": {"gap_slope_with_pressure_meV_per_GPa": -40.0, "gap_slope_with_log_volume_eV": 2.1, "least_direct_gap_slope_with_log_volume_eV": 2.45, "hydrostatic_bulk_modulus_GPa": 52.4}, "ground_state": {"method": "r²SCAN+rVV10", "program": "dft", "energy_above_hull_meV_per_atom": 0, "band_gap_eV": 1.09, "band_gap_with_spin_orbit_eV": 0.99, "magnetic_order": "none"}, "notes_on_the_results": {"notes": ["With 2% less and more volume (steps of 0.02 in ln V), and the shape and atoms relaxed, the pressure changes by +1.10 and −1.00 GPa, which is a bulk modulus of 52.4 GPa. Each 1% of volume changes a by 0.43%, b by 0.24% and c by 0.33%, and the angles too.", "The r²SCAN+rVV10 gap changes by −42 meV when squeezed and by +42 meV when stretched, so dE/d ln V is 2.10 eV and dE/dP is −40.0 meV per GPa.", "The least direct gap changes by −49 meV when squeezed and by +49 meV when stretched, so its dE/d ln V is 2.45 eV and its dE/dP is −46.7 meV per GPa."]}, "run_times": {"this_property": ["r²SCAN+rVV10 relaxation in a fixed cell, 7 runs (9 atoms, 160 k-points): from 23 s to 54 s (both of those: 3 steps) on 16 vCPUs, summing to 4.6 min.", "r²SCAN+rVV10 single point with band energies, 3 runs (9 atoms, 36 k-points, bands at 44 k-points): 23 to 24 s each on 4 vCPUs (AMD EPYC), summing to 70 s.", "Together these used 79 vCPU-minutes."]}}